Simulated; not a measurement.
{"material": "amorphous SiO₂/largely crystalline HfO₂ with an oxide layer of 50% Sc and 50% V", "family": "dipole layers between amorphous silica and largely crystalline hafnia", "design": {"dopant": "Sc", "codopant": "V", "share": 50}, "added_cations_1e14_per_cm2": {"Sc": 3.63, "V": 3.63}, "method": "Learned potentials made this structure. NEP89 quenched the two films, and PET-MAD relaxed them, and then, with every mass set to 25 u, melted the middle of the stack at 5000 K, held it at 3200 K for 4.5 ps, cooled it to 1400 K in 9 ps and then to 100 K, and relaxed it. r²SCAN at 500 eV (PAW, Γ point, dipole correction) then relaxed it for up to 12 steps, towards 0.12 eV/Å. Atoms tagged 0 stayed where the potentials put them, and those tagged 2 moved as one body. The undoped stacks' and crystalline oxides' values were calculated beforehand in the DFT code, with the same PAW files. A threshold shift is the vacuum step of a blank, which is the same stack with a layer of HfO₂, less this stack's.", "check_against_measurements": "This method missed its check: for six elements, differences between mean shifts were 0.32 V off, where 0.25 was allowed and predicting no change gives 0.44. That supports a large change's direction, and not its size. The other quantities are unchecked. Measured with Sc alone, in other stacks: −0.05 V for a whole film of its oxide, with fixed charge taken out (Adachi et al., ECS Transactions 11(4), 157, 2007). No measured shift was compared for V.", "limits": "There is no silicon channel, gate metal or fixed charge, and the layer was put at the interface by hand. The potentials have no explicit long-range electrostatics. PET-MAD's energies favour large dipoles more than r²SCAN's do, so it probably exaggerates differences between layers. The slab's free faces can set its gap. The melt's height is fixed by an assumed volume for each oxide, which the added thickness mostly repeats.", "note": "This is one small glass. Its step scatters from glass to glass by 0.6 to 1.2 V, depending on the layer, so only the mean of many is a prediction. A state's shares are as the DFT code divides it among the atoms, and another division would give other shares.", "zero_of_the_shifts": "The blank only adds HfO₂ to HfO₂, which should shift nothing, yet its vacuum step lies 0.26 ± 0.05 V from that of the stack with no layer, for an unknown cause. So the zero of these shifts is unsure by about that much, and those from the blank were mostly more negative than the measured ones. This layer's mean shift is negative from the blank and positive from the stack with no layer, so the calculation doesn't show which way it moves a threshold.", "threshold_shift_of_all_cells_V": {"mean": -0.174, "standard_error": 0.071, "cells": 126, "mean_from_the_stack_with_no_layer": 0.092}, "r2SCAN": {"vacuum_step_hafnia_less_silica_eV": -1.907, "slab_gap_eV": 1.452, "highest_filled_state_shares": {"Si": 0.0, "O": 0.93, "Hf": 0.06, "Sc": 0.0, "V": 0.0}, "lowest_empty_state_shares": {"Si": 0.01, "O": 0.26, "Hf": 0.02, "Sc": 0.01, "V": 0.71}, "threshold_shift_V": -0.025, "largest_force_left_eV_per_angstrom": 0.25, "dopants": {"Sc": {"effective_coordination_number": 5.1, "oxygen_bond_angstrom": 2.102, "share_of_its_oxygens_on_Si": 0.3, "share_of_its_oxygens_on_Hf": 0.7}, "V": {"effective_coordination_number": 3.78, "oxygen_bond_angstrom": 1.714, "share_of_its_oxygens_on_Si": 0.5, "share_of_its_oxygens_on_Hf": 0.38}}, "Si_O_Si_bridges": 39, "oxygens_on_one_Si": 18, "O_O_bonds": 0}, "structure_from_the_learned_potentials": {"cell_angstrom": [10.5, 10.5, 29.0], "elements": "Si O O O O Si Si O O O Si O Si O O Si Si O Si Si O O O O O O O Si O O Si O O O O O O O Si O Si Si O O Si O Si O O O O Si O O O O Si O O O Si O O Si O O Si O O Si Si Si O Hf Hf O O O O O O O O Hf O Hf O O O O O Hf O Hf O Hf O O O O O Hf Hf O O Hf Hf O O O O O Hf Hf O O O O Hf Hf O O O O Hf Hf O O O O Hf Hf O O Hf Hf O Hf Hf O O O Hf O Sc O O O O O Sc O V O Sc O V O O O V O Sc O V O O O", "tags": "000001011011011100101010101100101100001101100101011011011110000110100100221222121111112221212121122121112212111222111122122112111222222112212211111111111111111111111111", "positions_angstrom": [[2.89, 8.423, 5.632], [7.888, 6.806, 5.98], [8.286, 2.009, 6.958], [9.665, 8.575, 5.484], [4.387, 8.602, 5.056], [7.602, 9.53, 13.057], [6.776, 9.222, 8.513], [4.298, 3.828, 9.316], [0.309, 2.855, 12.435], [8.072, 8.752, 7.65], [9.857, 8.556, 11.166], [9.625, 7.159, 10.318], [1.938, 3.24, 6.699], [6.753, 10.47, 9.523], [4.568, 6.468, 9.862], [8.854, 5.84, 9.771], [1.843, 8.073, 8.173], [3.144, 2.26, 6.219], [6.058, 6.76, 10.387], [1.388, 6.0, 6.174], [5.719, 1.987, 10.492], [4.971, 0.527, 5.467], [2.711, 1.935, 16.174], [1.742, 9.541, 5.275], [9.588, 4.545, 10.442], [8.966, 5.626, 8.168], [7.283, 5.718, 10.211], [4.927, 1.631, 19.49], [0.643, 9.047, 7.632], [0.4, 2.81, 6.395], [10.031, 0.762, 9.948], [2.182, 4.626, 5.936], [2.295, 5.404, 10.182], [7.714, 2.827, 15.599], [7.006, 9.18, 5.222], [5.868, 2.868, 5.911], [1.496, 6.551, 7.705], [10.315, 5.756, 5.876], [3.539, 3.304, 16.485], [6.531, 8.028, 9.556], [8.16, 8.385, 6.055], [5.826, 0.372, 10.846], [6.787, 0.103, 12.187], [10.125, 0.452, 6.004], [8.85, 5.644, 6.545], [0.949, 0.896, 10.715], [0.329, 9.528, 6.094], [2.3, 8.03, 9.703], [4.987, 1.571, 7.97], [9.557, 9.738, 10.06], [2.479, 2.957, 10.906], [9.874, 1.693, 6.976], [10.434, 4.8, 18.03], [4.419, 10.147, 11.128], [2.157, 7.042, 5.196], [3.186, 7.372, 11.964], [3.093, 6.781, 10.495], [8.949, 1.754, 10.678], [5.884, 6.931, 12.011], [5.635, 9.435, 7.386], [4.702, 1.822, 6.378], [6.578, 3.609, 8.272], [3.113, 8.473, 7.249], [1.53, 1.994, 11.748], [6.648, 8.565, 14.006], [1.97, 3.516, 8.284], [2.733, 3.94, 9.654], [10.328, 1.296, 8.461], [8.047, 4.34, 6.081], [5.437, 2.72, 9.068], [7.188, 3.207, 6.803], [5.518, 9.542, 5.773], [3.448, 2.116, 22.116], [10.447, 0.646, 23.509], [10.328, 9.54, 19.824], [6.943, 2.116, 22.12], [5.192, 4.603, 23.886], [5.198, 7.044, 23.936], [2.83, 9.762, 16.956], [5.199, 9.853, 23.882], [4.509, 7.281, 14.757], [2.103, 6.121, 19.47], [8.748, 5.256, 16.085], [1.843, 0.805, 17.876], [0.134, 2.132, 17.767], [7.096, 4.615, 19.657], [10.444, 4.644, 21.929], [10.442, 7.367, 22.123], [10.452, 9.895, 21.924], [8.71, 3.413, 20.349], [1.7, 9.85, 23.88], [1.87, 7.953, 18.284], [3.445, 4.644, 21.93], [6.497, 1.428, 16.466], [10.445, 2.118, 22.122], [3.317, 4.623, 19.776], [8.922, 0.69, 19.75], [3.445, 7.365, 22.126], [8.693, 4.603, 23.884], [1.672, 8.627, 20.203], [6.95, 7.363, 22.117], [8.961, 6.611, 17.536], [5.473, 7.444, 18.463], [0.606, 9.631, 17.963], [1.699, 1.792, 23.932], [3.448, 0.646, 23.507], [4.4, 9.07, 15.882], [8.691, 7.048, 23.944], [9.114, 8.333, 16.355], [5.102, 3.181, 20.076], [6.172, 1.203, 18.453], [3.451, 9.89, 21.925], [6.946, 5.897, 23.513], [8.694, 3.233, 22.411], [5.364, 0.652, 20.65], [10.408, 7.385, 18.808], [1.114, 0.777, 19.814], [5.93, 8.95, 17.244], [6.944, 0.648, 23.511], [8.695, 8.483, 22.408], [5.686, 8.558, 20.072], [1.693, 4.6, 23.884], [8.699, 9.856, 23.876], [0.488, 4.042, 15.628], [9.337, 3.4, 16.715], [1.695, 8.481, 22.408], [5.255, 0.369, 15.47], [2.821, 3.967, 17.852], [8.571, 8.586, 12.201], [5.193, 1.796, 23.939], [5.194, 3.235, 22.411], [5.198, 8.481, 22.41], [1.689, 7.042, 23.938], [6.946, 9.893, 21.928], [10.441, 5.896, 23.514], [6.983, 10.165, 19.916], [5.154, 3.184, 16.492], [1.696, 3.234, 22.409], [3.442, 5.895, 23.516], [8.523, 8.744, 20.289], [8.693, 1.796, 23.938], [6.946, 4.641, 21.929], [10.278, 2.231, 19.754], [5.161, 5.598, 19.5], [0.105, 5.589, 19.954], [1.487, 3.565, 20.269], [1.255, 6.594, 16.581], [3.73, 7.45, 17.585], [2.987, 4.567, 15.592], [8.155, 3.606, 12.61], [2.751, 9.292, 12.095], [8.322, 0.459, 16.805], [9.262, 9.961, 15.786], [6.892, 6.29, 17.527], [6.782, 4.688, 16.108], [0.733, 8.828, 11.925], [9.295, 3.243, 11.583], [7.642, 3.688, 17.963], [3.528, 1.478, 18.749], [3.143, 9.477, 14.188], [5.824, 7.035, 13.741], [2.264, 1.14, 12.886], [2.153, 0.528, 14.716], [0.312, 0.161, 15.552], [1.515, 4.946, 16.598], [8.494, 10.243, 14.245], [6.56, 5.679, 14.385], [8.511, 5.957, 19.533]]}, "structure_after_r2SCAN": {"cell_angstrom": [10.5, 10.5, 29.0], "elements": "Si O O O O Si Si O O O Si O Si O O Si Si O Si Si O O O O O O O Si O O Si O O O O O O O Si O Si Si O O Si O Si O O O O Si O O O O Si O O O Si O O Si O O Si O O Si Si Si O Hf Hf O O O O O O O O Hf O Hf O O O O O Hf O Hf O Hf O O O O O Hf Hf O O Hf Hf O O O O O Hf Hf O O O O Hf Hf O O O O Hf Hf O O O O Hf Hf O O Hf Hf O Hf Hf O O O Hf O Sc O O O O O Sc O V O Sc O V O O O V O Sc O V O O O", "tags": "000001011011011100101010101100101100001101100101011011011110000110100100221222121111112221212121122121112212111222111122122112111222222112212211111111111111111111111111", "positions_angstrom": [[2.89, 8.423, 5.632], [7.888, 6.806, 5.98], [8.286, 2.009, 6.958], [9.665, 8.575, 5.484], [4.387, 8.602, 5.056], [7.727, 9.64, 12.979], [6.776, 9.222, 8.513], [4.295, 3.82, 9.319], [0.305, 2.705, 12.41], [8.072, 8.752, 7.65], [9.911, 8.486, 11.139], [9.689, 7.048, 10.37], [1.938, 3.24, 6.699], [6.819, 10.471, 9.511], [4.595, 6.399, 9.932], [8.872, 5.774, 9.778], [1.843, 8.073, 8.173], [3.144, 2.26, 6.219], [6.082, 6.784, 10.397], [1.388, 6.0, 6.174], [5.748, 2.002, 10.473], [4.971, 0.527, 5.467], [2.743, 2.196, 15.866], [1.742, 9.541, 5.275], [9.56, 4.413, 10.379], [8.966, 5.626, 8.168], [7.308, 5.738, 10.275], [4.934, 1.687, 19.263], [0.643, 9.047, 7.632], [0.4, 2.81, 6.395], [10.075, 0.66, 9.905], [2.182, 4.626, 5.936], [2.294, 5.392, 10.186], [7.816, 3.167, 15.305], [7.006, 9.18, 5.222], [5.868, 2.868, 5.911], [1.496, 6.551, 7.705], [10.315, 5.756, 5.876], [3.576, 3.54, 16.178], [6.503, 8.015, 9.508], [8.16, 8.385, 6.055], [5.878, 0.392, 10.802], [6.837, 0.165, 12.142], [10.125, 0.452, 6.004], [8.85, 5.644, 6.545], [1.013, 0.809, 10.636], [0.329, 9.528, 6.094], [2.346, 8.02, 9.699], [4.987, 1.571, 7.97], [9.646, 9.622, 9.979], [2.464, 2.939, 10.893], [9.874, 1.693, 6.976], [10.555, 4.912, 17.784], [4.485, 10.132, 11.043], [2.157, 7.042, 5.196], [3.19, 7.356, 11.972], [3.107, 6.753, 10.506], [8.985, 1.594, 10.697], [5.904, 7.2, 11.977], [5.635, 9.435, 7.386], [4.702, 1.822, 6.378], [6.578, 3.609, 8.272], [3.113, 8.473, 7.249], [1.548, 1.91, 11.691], [6.788, 8.767, 14.031], [1.97, 3.516, 8.284], [2.731, 3.928, 9.649], [10.328, 1.296, 8.461], [8.047, 4.34, 6.081], [5.437, 2.724, 9.054], [7.188, 3.207, 6.803], [5.518, 9.542, 5.773], [3.405, 2.083, 21.901], [10.404, 0.612, 23.294], [10.332, 9.526, 19.606], [6.9, 2.082, 21.906], [5.15, 4.57, 23.671], [5.156, 7.011, 23.722], [3.116, 10.274, 16.514], [5.156, 9.819, 23.667], [4.854, 7.275, 14.88], [2.173, 6.097, 19.316], [8.82, 5.504, 16.0], [1.874, 0.949, 17.642], [0.182, 2.267, 17.571], [7.087, 4.559, 19.467], [10.402, 4.61, 21.714], [10.399, 7.334, 21.909], [10.41, 9.861, 21.71], [8.668, 3.363, 20.119], [1.657, 9.816, 23.665], [1.934, 7.879, 18.248], [3.402, 4.611, 21.716], [6.649, 1.828, 16.344], [10.402, 2.085, 21.908], [3.295, 4.49, 19.563], [8.93, 0.624, 19.4], [3.403, 7.331, 21.911], [8.65, 4.57, 23.67], [1.653, 8.601, 20.096], [6.907, 7.329, 21.903], [8.902, 6.853, 17.415], [5.456, 7.451, 18.401], [0.936, 9.603, 17.806], [1.657, 1.758, 23.718], [3.405, 0.612, 23.292], [4.603, 9.266, 15.71], [8.649, 7.014, 23.729], [9.144, 8.671, 16.337], [5.136, 3.186, 19.963], [6.205, 1.431, 18.248], [3.409, 9.856, 21.711], [6.903, 5.864, 23.298], [8.651, 3.2, 22.196], [5.253, 0.526, 20.27], [10.422, 7.433, 18.678], [1.117, 0.798, 19.584], [6.341, 9.172, 17.735], [6.902, 0.614, 23.297], [8.652, 8.45, 22.194], [5.539, 8.424, 20.067], [1.65, 4.566, 23.67], [8.657, 9.823, 23.662], [0.501, 4.246, 15.338], [9.438, 3.595, 16.466], [1.652, 8.447, 22.194], [5.644, 0.457, 15.464], [2.836, 4.173, 17.545], [8.596, 8.598, 12.133], [5.15, 1.763, 23.724], [5.152, 3.202, 22.196], [5.156, 8.448, 22.195], [1.646, 7.008, 23.724], [6.903, 9.86, 21.713], [10.398, 5.862, 23.299], [6.87, 10.031, 19.537], [5.192, 3.444, 16.189], [1.654, 3.2, 22.194], [3.4, 5.862, 23.301], [8.5, 8.71, 20.024], [8.651, 1.762, 23.723], [6.904, 4.607, 21.715], [10.211, 2.162, 19.527], [5.17, 5.541, 19.204], [0.113, 5.554, 19.739], [1.462, 3.584, 20.033], [1.338, 6.777, 16.411], [3.821, 7.888, 17.412], [3.017, 4.819, 15.313], [8.114, 3.464, 12.511], [2.814, 9.29, 11.956], [8.516, 0.875, 16.527], [9.397, 10.225, 15.638], [6.874, 6.497, 17.261], [6.852, 4.949, 15.859], [0.769, 8.784, 11.914], [9.296, 3.117, 11.538], [7.605, 3.741, 17.688], [3.498, 1.799, 18.55], [3.496, 9.519, 14.062], [6.044, 7.197, 13.691], [2.347, 1.018, 12.76], [2.378, 0.56, 14.65], [0.514, 0.317, 15.531], [1.543, 5.131, 16.328], [8.752, 10.388, 14.032], [6.966, 5.88, 14.074], [8.505, 5.908, 19.292]]}, "run_times": ["melt and quench of 2 cells with the learned potential PET-MAD, 64 runs (168 atoms): 1,994 to 5,073 s each on 4 vCPUs (AMD EPYC, Intel Xeon).", "r²SCAN relaxation, 128 runs (168 atoms): 128 to 999 s each on 16 vCPUs (AMD EPYC, Intel Xeon).", "HSE06 single point, 4 runs (168 atoms): 721 to 1,553 s each on 16 vCPUs (AMD EPYC, Intel Xeon)."]}